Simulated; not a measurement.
{"formula": "Y4Mg", "space_group": "R-3m", "property": "magnetic ground state among collinear orders", "method": {"name": "r²SCAN", "program": "dft", "known_error": "On metals with no moment on V to Ni or in an f shell in our tests, it told rightly whether a magnet has a net moment or is an antiferromagnet in 4 of 7, gave moments to 7 of 18 that have no magnetic order, and made weak magnets' moments several times too large. Its competing phases and elements may have used any of our builds. Put on one zero, their energies agreed within 0.13 meV per atom in nine of ten, but about one magnetic run in fifty ended in another state."}, "notes": ["The moments are spins alone, and a site's is that within a sphere whose radius is about 0.4 of its atom's shortest bond.", "A label such as Y2 counts that element's sites, in the structure's order.", "The polarisation is averaged over about 0.1 eV.", "r²SCAN can give a metal moments that are too large, or that the real one lacks, and can choose the wrong order."], "caution": "Some of these results are doubtful; see the notes after them.", "structure": {"cell": {"a": 3.599, "c": 42.424}, "sites": [["Y", "6c", 0, 0, 0.132], ["Y", "6c", 0, 0, 0.3964], ["Mg", "3a", 0, 0, 0]], "relaxed_in": "r²SCAN", "starting_structure": "a calculated one from the Alexandria database"}, "values": {"magnetic_order": "ferromagnetic", "kind_of_order_is_decided_in_this_method": false, "net_moment_μB_per_formula_unit": 1.18, "magnetisation_T": 0.087, "site_moments_μB": {"Y2": 0.3}, "spin_polarisation_at_fermi_level_percent": 24, "list_of_orders": [{"order": "spins opposed in all of the Y2–Y2 pairs at 5.74 Å", "energy_meV_per_magnetic_atom": -0.8}, {"order": "parallel spins", "energy_meV_per_magnetic_atom": 0}, {"order": "spins opposed in 2/3 of the Y1–Y2 pairs at 3.58 Å and all of the Y2–Y2 pairs at 5.74 Å", "energy_meV_per_magnetic_atom": 43}]}, "ground_state": {"method": "r²SCAN", "program": "dft", "energy_above_hull_meV_per_atom": 74}, "notes_on_the_results": {"notes": ["By their coarse meshes of k-points, the list's energies can be several meV off.", "Another structure of this formula, one built by analogy with a form of La₄Mg, in space group I4/mmm, lies 47 meV per atom below the crystal.", "The magnetic order is undecided, since the lowest states are too close to rank with confidence. One of them has opposed spins and no net moment, and the values are for another.", "This is the lowest state found from ten collinear starts. The list's distances and energies, per magnetic atom, are from rougher runs with fewer k-points, on the structure relaxed from parallel spins. With the full k-points, and relaxed only where that promised a gain, the best other state lies 0.1 meV per magnetic atom higher. The list leaves out the state without moments, which lies at +90. The atoms that count as magnetic here are half of the Y."]}}